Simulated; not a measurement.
{"formula": "CuHg2AlTe4", "space_group": "Pmn2_1", "property": "second-order optical susceptibility", "method": {"name": "r²SCAN perturbation theory to third order, for the electrons at low frequency with the ions held, on the structure from r²SCAN+rVV10", "program": "The DFT code, with our own scripts for the figures over directions", "known_error": "The error of these figures isn't known, since our tests against measurement counted no such run."}, "notes": ["The response has local fields but no excitons, and keeps r²SCAN's own gap, which is about 0.5 eV on its k-mesh, though a mesh can miss the band edges.", "Copper's filled 3d levels lie too high in r²SCAN, which often makes the gap far too narrow, so the electrons' response may be several times too large.", "If spin–orbit coupling, which this response leaves out, makes the real gap narrower than r²SCAN's is without it, the electrons' response is probably larger, and if it closes or inverts the gap these values don't hold.", "The remaining notes are on the crystal's structure and ground state.", "The ground state's two gaps alone don't show whether spin–orbit coupling has inverted the bands.", "r²SCAN+rVV10 puts Cu's and Ag's filled d levels too high, so such a compound's gap is typically 0.6 to 1.1 eV too narrow, and can close.", "With spin–orbit coupling a gap in r²SCAN+rVV10 is usually too narrow, unless the bands are inverted, so it needn't be nearer the real one than the gap without."], "caution": "Some of these results are doubtful; see the notes after them.", "structure": {"cell": {"a": 8.758, "b": 7.67, "c": 7.291}, "sites": [["Cu", "2a", 0, 0.1577, 0], ["Hg", "4b", 0.2475, 0.3282, 0.4918], ["Al", "2a", 0, 0.8324, 0.4999], ["Te", "2a", 0, 0.1446, 0.6475], ["Te", "2a", 0, 0.8524, 0.1398], ["Te", "4b", 0.244, 0.3191, 0.1053]], "relaxed_in": "r²SCAN+rVV10", "starting_structure": "a calculated one from the Alexandria database"}, "values": {"powder_d_pm_per_V": null, "largest_d_with_pump_and_harmonic_polarised_alike_pm_per_V": null}, "ground_state": {"method": "r²SCAN+rVV10", "program": "dft", "energy_above_hull_meV_per_atom": 7, "magnetic_order": "none"}, "notes_on_the_results": {"notes": ["This run failed a check, so its figures are only in these notes, as calculated, and aren't given as values. In r²SCAN+rVV10 the least direct gap is only 0.52 eV, under our limit of 0.7 eV, below which a response of third order depends strongly on the gap, and may not be converged.", "d = χ⁽²⁾/2 in pm/V, with x, y and z along a, b and c: d₃₃ = −211, d₃₂ = +93.3, d₃₁ = +76.2, and symmetry gives the rest.", "Kurtz and Perry's root mean square over orientations, as for a powder, is 103 pm/V. With the pump and its harmonic polarised alike, d reaches 211 pm/V, along c.", "The electrons' refractive index at low frequency is 3.214 for light polarised along a, 3.297 along b and 3.290 along c. Miller's ratio, the powder's d over the cube of the mean susceptibility of 9.68, is 0.114 pm/V. The run bounds its own numerical error at 0.09 pm/V in an entry of d."]}, "run_times": {"this_property": ["r²SCAN DFPT Raman tensors and χ⁽²⁾ with their ground state (16 atoms, 36 k-points, 392-point k-mesh for the density and further k-points of its own for the field's response): 2.3 h on 16 vCPUs (Intel Xeon)."]}}